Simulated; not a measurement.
{"series": "Decomposition of WO2(L) in the gas", "what_changes": "the ligand L", "about": "These values are gathered from the members' own records, and the series may have further members that aren't given here. A pair of members is compared in the methods that have both. The methods disagree on it if two put it in opposite orders, each by more than any stated margin, and it's otherwise too close to tell if one is within that margin. Signs are counted likewise. A percentage is null where the mean size is within the margin. Agreement between methods doesn't show that they're right.", "quantities": [{"quantity": "log10 of the forward rate per second of the first step of decomposition, or of a ceiling on it, at 300 °C", "methods_and_checks": ["Single points in Gaussian bases in the DFT code, on PBE0-D3(BJ) structures, for the single steps that a search with the learned potential OrbMol-v2 found likeliest. Saddles have transition-state theory's rates, and bonds that break without one a ceiling, from rejoining at every collision. The rates are for 10 Pa of the vapour in 100 Pa of N2, and are forward ones alone, so less is lost where the products rejoin. Surfaces, chains and routes of several steps aren't counted, and can be far faster. Against 5 measured rates of silanes' and aluminium alkyls' eliminations at high pressure, the rates were off by a mean factor of 18.1 in ωB97M-V, 19.8 in PBE0-D3(BJ) and 86.0 in r²SCAN-D4. As free-energy barriers, in ωB97M-V, 8 differences between them of over 0.2 eV (0.68 on average) were 29% off, and 100% had the right sign. So ωB97M-V missed our pass mark (tenfold, with differences under 50% off and 85% right in sign). No transition metal's rate was checked, nor the slowing at low pressure."], "members": [{"member": "WO2Br", "note": "In ωB97M-V at 300 °C the fastest is WO2Br → WO2 + Br, which has only a ceiling. It's for single molecules, with no oligomer counted. Its own record has doubts.", "ωB97M-V": -22.9, "PBE0-D3(BJ)": -24.1, "r²SCAN-D4": -24.7, "ωB97M(2)": -23.7, "CCSD(T)": -22.2}, {"member": "WO2Cl", "note": "In ωB97M-V at 300 °C the fastest is WO2Cl → WO2 + Cl, which has only a ceiling. It's for single molecules, with no oligomer counted. Its own record has doubts.", "ωB97M-V": -29.3, "PBE0-D3(BJ)": -29.6, "r²SCAN-D4": -30.3, "ωB97M(2)": -29.0, "CCSD(T)": -27.3}, {"member": "WO2F", "note": "In ωB97M-V at 300 °C the fastest is WO2F → WO2 + F, which has only a ceiling. It's for single molecules, with no oligomer counted. Its own record has doubts.", "ωB97M-V": -40.9, "PBE0-D3(BJ)": -40.4, "r²SCAN-D4": -41.8, "ωB97M(2)": -40.2, "CCSD(T)": -39.2}, {"member": "WO2I", "note": "In ωB97M-V at 300 °C the fastest is WO2I → WO2 + I, which has only a ceiling. It's for single molecules, with no oligomer counted. Its own record has doubts.", "ωB97M-V": -16.2, "PBE0-D3(BJ)": -17.8, "r²SCAN-D4": -18.0, "ωB97M(2)": -17.5, "CCSD(T)": -16.0}], "agreement": {"margin": 0.5, "all methods": {"on_each_member's_sign": {"agree": 4, "disagree": 0}, "on_each_pair's_order": {"agree": 6, "disagree": 0}}, "PBE0-D3(BJ) against ωB97M-V": {"on_each_member's_sign": {"agree": 4, "disagree": 0}, "on_each_pair's_order": {"agree": 6, "disagree": 0}, "mean_difference": -0.65, "mean_absolute_difference_as_percent_of_the_mean_size": 3.3, "mean_absolute_difference_in_changes_between_members_as_percent_of_their_mean_size": 8.9}, "r²SCAN-D4 against ωB97M-V": {"on_each_member's_sign": {"agree": 4, "disagree": 0}, "on_each_pair's_order": {"agree": 6, "disagree": 0}, "mean_difference": -1.38, "mean_absolute_difference_as_percent_of_the_mean_size": 5.0, "mean_absolute_difference_in_changes_between_members_as_percent_of_their_mean_size": 4.3}, "ωB97M(2) against ωB97M-V": {"on_each_member's_sign": {"agree": 4, "disagree": 0}, "on_each_pair's_order": {"agree": 6, "disagree": 0}, "mean_difference": -0.275, "mean_absolute_difference_as_percent_of_the_mean_size": 2.8, "mean_absolute_difference_in_changes_between_members_as_percent_of_their_mean_size": 8.8}, "CCSD(T) against ωB97M-V": {"on_each_member's_sign": {"agree": 4, "disagree": 0}, "on_each_pair's_order": {"agree": 6, "disagree": 0}, "mean_difference": 1.15, "mean_absolute_difference_as_percent_of_the_mean_size": 4.2, "mean_absolute_difference_in_changes_between_members_as_percent_of_their_mean_size": 8.0}}}]}